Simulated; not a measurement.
{"formula": "HgGeSe", "space_group": "P2_1/m", "property": "plasma frequency and Fermi velocity", "method": {"name": "r²SCAN+rVV10", "program": "The DFT code and BoltzTraP2 26.3.1", "known_error": "In our tests on 28 metals, its plasma frequencies missed the measured ones by 13% in the median and were mostly too high, most of all in the magnets Fe and FeSn, at 1.7 and 2.6 times the measured."}, "notes": ["BoltzTraP2 interpolated the bands from 2776 irreducible k-points. The sums over the Fermi surface are at 300 K, without spin–orbit coupling. The plasma frequency is Drude's, unscreened. All electrons are taken to have one mean free path λ, which isn't calculated. Correlations that make electrons heavier are left out."], "caution": "The crystal's structure or ground state is in some doubt; see the notes after the results.", "structure": {"cell": {"a": 4.224, "b": 3.904, "c": 8.849, "beta": 89.88}, "sites": [["Hg", "2e", 0.2521, 0.25, 0.474], ["Ge", "2e", 0.1779, 0.25, 0.1488], ["Se", "2e", 0.232, 0.25, 0.8503]], "relaxed_in": "r²SCAN+rVV10", "starting_structure": "a calculated one from the Alexandria database"}, "values": {"plasma_frequency_eV": 3.23, "rms_fermi_velocity_1e5_m_per_s": 10.6, "resistivity_times_mean_free_path_1e-16_ohm_m2": 53.0, "lowest_plasma_frequency_eV": 2.48, "highest_plasma_frequency_eV": 3.55, "resistivity_times_mean_free_path_along_best_axis_1e-16_ohm_m2": 43.4, "resistivity_times_mean_free_path_along_worst_axis_1e-16_ohm_m2": 92.8}, "ground_state": {"method": "r²SCAN+rVV10", "program": "dft", "energy_above_hull_meV_per_atom": 70, "magnetic_order": "none"}, "notes_on_the_results": {"notes": ["The plasma frequency is 3.55 eV at 9° from a, 3.53 along b and 2.48 at 9° from the normal to the ab plane, with a root mean square of 3.23.", "The resistivity times λ is 43.4 × 10⁻¹⁶ Ω m² at 8° from a, 43.8 along b and 92.8 at 8° from the normal to the ab plane, with a harmonic mean of 53.0.", "The remaining notes are on the crystal's structure and ground state.", "The crystal's relaxation moved far from the starting structure."]}, "run_times": {"this_property": ["r²SCAN+rVV10 single point with band energies, 7 runs (6 atoms, 294 k-points): from 9 s (bands at 145 k-points) to 33 s (bands at 2,776 k-points) on 16 vCPUs (AMD EPYC), summing to 1.7 min.", "BoltzTraP2, band interpolation and Boltzmann transport, 4 runs (6 atoms, 3 bands): from 8 s (364 irreducible k-points) to 38 s (2,776 irreducible k-points) on 4 vCPUs, summing to 65 s.", "Together these used 32 vCPU-minutes."]}}